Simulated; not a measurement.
{"formula": "Sr5SeS4", "space_group": "C2/m", "property": "large polarons", "method": {"name": "r²SCAN+rVV10, by Fröhlich's model and Feynman's solution of it, from the band masses, the Born charges and the vibrations at Γ, with the response to a field in r²SCAN", "program": "dft", "known_error": "In our tests on six simple semiconductors and halides, the electrons' coupling lay within 20% of the value that follows from measurements in five (listed by Devreese, arXiv:cond-mat/0004497) and was half of it in CuCl (whose measured phonon we took from memory), and holes, edges of d or f bands and compounds of Pb, Bi or Po weren't tested."}, "notes": ["Spin–orbit coupling is left out. Where an edge is made of the levels of Se, other than s levels, it can change that carrier's mass severalfold, and the other values change with the mass.", "Masses are in electron masses, at the polar phonons' energy from each band edge, and α is the Fröhlich coupling. The model leaves out short-range forces, which can trap a carrier whatever its α.", "Here k is in the reciprocal vectors of the cell that is given.", "The remaining notes are on the crystal's structure and ground state.", "The gap in r²SCAN+rVV10 is typically 20 to 30% too narrow, by our tests."], "structure": {"cell": {"a": 14.216, "b": 4.285, "c": 10.502, "beta": 119.5}, "sites": [["Sr", "2a", 0, 0, 0], ["Sr", "4i", 0.2019, 0, 0.8045], ["Sr", "4i", 0.3969, 0, 0.6034], ["Se", "2c", 0, 0, 0.5], ["S", "4i", 0.2007, 0, 0.2981], ["S", "4i", 0.4008, 0, 0.0996]], "relaxed_in": "r²SCAN+rVV10", "starting_structure": "a calculated one from the Alexandria database"}, "values": {"electron_frohlich_coupling": null, "electron_polaron_binding_meV": null, "electron_polaron_mass_m_e": null, "hole_frohlich_coupling": 2.31, "hole_polaron_binding_meV": 81, "hole_polaron_mass_m_e": 1.4, "mean_longitudinal_polar_phonon_meV": 34}, "ground_state": {"method": "r²SCAN+rVV10", "program": "dft", "energy_above_hull_meV_per_atom": 5, "magnetic_order": "none"}, "notes_on_the_results": {"notes": ["ε∞ is 4.39 and ε₀ is 10.2, and 1/ε∞ − 1/ε₀, as a mean over directions, is 0.130. The longitudinal polar modes that screen most lie at about 35 meV.", "Electrons, at the zone-boundary point k = (0.5, 0.5, 0): the conductivity mass is 0.41, and α uses ⟨√m⟩² = 0.45. Summed over the polar modes, α is 1.75, and with a mean phonon of 34 meV the length √(ħ/2mω) is 15.8 Å. The polaron is bound by 60.8 meV, and its mass is 0.59. With the band's anisotropy, the coupling adds to the polaron's mass, to first order, as α = 1.95 would in a round band. By direction and band, the masses run from about 0.30 to 1.2 or more, so one mass stands for them only roughly. None of these numbers for the electrons counts as a value, since in r²SCAN+rVV10 another valley at the zone-boundary point k = (1, 0, 0), or a flat stretch of the band, lies within 0.05 eV of their edge, and the model leaves that out.", "Holes, at Γ: the conductivity mass is 0.82, and α uses ⟨√m⟩² = 0.78. Summed over the polar modes, α is 2.31, and with a mean phonon of 34 meV the length √(ħ/2mω) is 12.0 Å. The polaron is bound by 81.0 meV, and its mass is 1.4. With the band's anisotropy, the coupling adds to the polaron's mass, to first order, as α = 2.58 would in a round band. By direction and band, the masses run from about 0.29 to 1.8 or more, so one mass stands for them only roughly.", "Each band within 0.12 eV of an edge is calculated out to 0.4 Å⁻¹ from it, and interpolated smoothly between the calculated directions. The conductivity mass is from the carriers' mean squared speed in those bands, by Boltzmann's weights. Their kT is set to two fifths of the phonons' energy, so that a parabolic band's current would be carried at that energy.", "For the coupling and the range of masses, a band is taken as a parabola in each direction, which understates α and the polaron's mass where it flattens further out. Where it doesn't reach the phonons' energy, the parabola is fitted where it comes nearest to that, and is rough. In the coupling, a split-off band counts by its Boltzmann factor at 300 K, or is left out if it's over 0.04 eV away and flat in some direction. A polaron's mass is the conductivity mass times the factor that Feynman's whole solution gives for the ellipsoid that best fits its band."]}, "run_times": {"this_property": ["r²SCAN+rVV10 finite-difference Γ-point phonons with their ground state (10 atoms, 36 k-points): 52 s on 16 vCPUs (AMD EPYC).", "r²SCAN DFPT permittivity and Born charges with their ground state (10 atoms, 36 k-points, further k-points of its own for the field's response): 18 s on 16 vCPUs (AMD EPYC).", "r²SCAN+rVV10 single point with band energies, 2 runs (10 atoms, 36 k-points): 7 s (bands at 105 k-points) and 9 s (bands at 189 k-points) on 16 vCPUs (AMD EPYC).", "r²SCAN+rVV10 single point with band energies, 2 runs (10 atoms, 36 k-points, bands at 5 k-points): 8 to 9 s each on 4 vCPUs (AMD EPYC).", "Together these used 24 vCPU-minutes."]}}